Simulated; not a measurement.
{"material": "amorphous Hf₈₀Sc₁₄Y₆ oxide", "family": "amorphous high-κ oxides", "design": {"base": "Hf", "second": "Y", "second_percent": 6, "third": "Sc", "third_percent": 14, "fourth": null, "fourth_percent": 0, "nitrogen": 0}, "nominal_atomic_percent": {"Hf": 27.59, "O": 65.52, "Sc": 4.83, "Y": 2.07}, "method": "One cell of this glass, which learned potentials quenched from the melt and DFT then relaxed. One cell's values scatter about the glass's. Springs kept the hot anions from pairing. So fast a quench leaves more disorder than a real glass has, and the composition may really crystallise or unmix. VASP then calculated the cells in r²SCAN+rVV10 at one k-point, without spin. A cell counts as relaxed if no force is over 0.15 eV/Å. A learned potential proposes how the ions follow a strain or a field, and directions in which it slides are pinned. That can leave one cell's modulus a fifth too high. The moduli are Voigt's averages, an upper bound. Neighbours are counted within 1.32 times the cation's usual distance to its three nearest anions, and their means are over the cations. The mean bond length averages each kind of bond's median. The formation energy is from the elements' crystals and molecules, whose runs had their own cutoff and k-meshes, with no correction. The electrons' responses are plain r²SCAN's. The spectrum is of independent electrons on a finer mesh, with the empty bands raised by HSE06's shift. Tauc's line is fitted where α is 30,000 to 200,000 per cm, and no gap is given where it ends well below the cells' lowest transitions. The index is at 633 nm, from ε∞ in a finite field, with that spectrum's dispersion.", "check_against_measurements": {"summary": "Against measurements on dense films and bulk glasses of oxides and oxynitrides, this method's mean error, and its root-mean-square error in a change, were: density 1% low and 5% (45 cases); Young's modulus 18% low and 21% (29 cases); index 1% high and 3% (34 cases); dielectric constant κ 3% low and 37% (76 cases); Tauc gap 13% low and 23% (31 cases, and 1 with no value). Over amorphous materials of all sorts, they were 1% high and 2% for 50 bond lengths, and 1% high and 13% for 53 coordination numbers. No formation energy or thermal conductivity was compared.", "properties": {"density": {"bar": "met", "least_change_taken_as_resolved": "12%"}, "Young's modulus": {"bar": "missed, with an error in a change of 21% (23% among films), against a bar of 11% and 64% for predicting no change", "least_change_taken_as_resolved": "26%"}, "refractive index": {"bar": "missed, with an error in a change of 4.1% among films, against a bar of 3.5% and 19% for predicting no change", "least_change_taken_as_resolved": "7%"}, "dielectric constant κ": {"bar": "missed, with an error in a change of 37% (45% among films), against a bar of 15% and 90% for predicting no change", "least_change_taken_as_resolved": "57%"}, "Tauc gap": {"bar": "missed, with an error in a change of 23%, against a bar of 9% and 39% for predicting no change", "least_change_taken_as_resolved": "26%"}, "mean bond length": {"bar": "missed, with an error in a change of 2.7% among films, against a bar of 2% and 22% for predicting no change", "least_change_taken_as_resolved": "4%"}, "mean coordination number": {"bar": "missed, with an error in a change of 13% (15% among films), against a bar of 10% and 69% for predicting no change", "least_change_taken_as_resolved": "17%"}}}, "atoms_in_the_cell": {"Hf": 27, "O": 66, "Sc": 5, "Y": 3}, "density_g_per_cm3": 8.232, "youngs_modulus_gpa": 131.968, "mean_coordination": 6.143, "mean_bond_length_angstrom": 2.114, "formation_energy_ev_per_atom": -3.727, "static_dielectric_constant": 17.885, "refractive_index": 2.062, "tauc_gap_ev": 5.425, "bulk_modulus_gpa": 108.048, "shear_modulus_gpa": 50.897, "electronic_dielectric_constant": 4.128, "hse06_gap_between_levels_at_gamma_ev": 5.2, "failures": [], "structure_from_the_learned_potential": {"cubic_cell_side_angstrom": 10.892, "positions_angstrom": {"Hf": [[10.465, 2.841, 2.075], [8.877, 0.816, 8.556], [5.898, 1.311, 6.103], [2.565, 1.038, 0.404], [9.096, 5.034, 10.553], [1.412, 6.159, 10.367], [4.509, 4.14, 0.535], [1.621, 5.789, 2.466], [2.382, 8.977, 1.916], [5.559, 9.906, 0.859], [1.427, 3.592, 5.094], [10.829, 9.953, 6.766], [6.875, 6.912, 0.006], [6.763, 3.586, 4.133], [8.896, 1.331, 4.617], [7.279, 2.248, 1.079], [4.452, 9.401, 5.361], [9.102, 4.141, 6.823], [5.051, 7.311, 2.532], [5.826, 5.341, 8.376], [2.684, 4.487, 7.969], [2.746, 0.741, 7.456], [9.604, 7.258, 8.155], [3.791, 6.173, 5.293], [9.803, 9.006, 3.173], [10.72, 9.571, 10.395], [5.759, 1.063, 9.461]], "O": [[3.077, 7.229, 3.084], [8.601, 7.153, 9.971], [10.798, 5.292, 0.788], [5.932, 3.439, 2.245], [5.795, 2.708, 10.629], [1.221, 4.34, 9.349], [5.795, 7.156, 9.122], [5.106, 3.085, 5.077], [7.76, 2.691, 5.965], [0.133, 6.875, 3.435], [2.631, 6.549, 8.793], [7.708, 1.201, 10.223], [8.12, 5.772, 1.3], [5.489, 6.021, 4.058], [6.313, 9.858, 9.934], [2.675, 4.963, 4.022], [6.199, 0.695, 1.705], [7.999, 7.963, 7.207], [4.856, 9.151, 3.432], [10.384, 0.667, 9.923], [6.195, 10.162, 5.887], [4.021, 0.542, 5.313], [8.725, 10.5, 3.762], [7.23, 5.121, 6.997], [6.623, 8.273, 1.468], [1.391, 0.236, 5.914], [0.95, 9.58, 3.185], [3.929, 9.757, 7.493], [4.642, 1.61, 7.822], [2.236, 2.801, 6.861], [0.274, 4.295, 3.205], [3.011, 0.133, 2.323], [5.306, 5.951, 1.033], [2.149, 1.591, 9.301], [0.898, 2.222, 0.747], [1.616, 10.068, 0.31], [9.776, 9.263, 1.156], [2.742, 7.897, 5.758], [6.741, 1.43, 4.204], [10.684, 1.399, 3.447], [1.76, 5.36, 6.29], [9.658, 5.243, 8.611], [2.35, 2.286, 3.95], [4.352, 5.175, 6.913], [1.46, 7.412, 1.1], [4.271, 0.261, 10.56], [9.595, 9.635, 8.521], [9.739, 6.119, 6.249], [1.475, 10.109, 8.219], [3.575, 2.547, 1.303], [8.455, 7.534, 3.567], [6.96, 0.58, 7.838], [9.442, 0.514, 6.482], [8.174, 4.983, 4.387], [4.101, 8.541, 0.938], [9.174, 3.128, 0.422], [7.059, 4.939, 9.949], [0.227, 7.667, 9.706], [0.49, 7.942, 7.272], [9.599, 2.677, 8.306], [8.495, 2.688, 2.87], [5.34, 7.651, 6.102], [4.248, 4.367, 9.381], [2.683, 5.12, 0.83], [10.394, 3.23, 5.577], [10.408, 8.842, 5.198]], "Sc": [[0.499, 7.039, 5.484], [9.268, 5.845, 2.946], [1.536, 0.478, 3.916], [0.345, 2.491, 9.666], [2.441, 8.33, 7.847]], "Y": [[7.431, 6.85, 5.417], [6.277, 9.039, 7.864], [4.431, 1.738, 3.224]]}}, "structure_relaxed_by_dft": {"cubic_cell_side_angstrom": 10.87, "positions_angstrom": {"Hf": [[10.439, 2.876, 2.057], [8.85, 0.801, 8.532], [5.889, 1.311, 6.083], [2.545, 1.026, 0.396], [9.063, 5.033, 10.534], [1.413, 6.128, 10.345], [4.512, 4.124, 0.536], [1.628, 5.766, 2.465], [2.375, 8.941, 1.922], [5.528, 9.886, 0.893], [1.423, 3.581, 5.069], [10.803, 9.937, 6.746], [6.858, 6.93, 10.864], [6.732, 3.616, 4.122], [8.897, 1.376, 4.613], [7.273, 2.25, 1.064], [4.425, 9.388, 5.341], [9.078, 4.137, 6.805], [5.058, 7.277, 2.53], [5.803, 5.325, 8.364], [2.681, 4.457, 7.95], [2.733, 0.744, 7.444], [9.589, 7.245, 8.135], [3.784, 6.163, 5.284], [9.782, 8.992, 3.17], [10.707, 9.552, 10.357], [5.739, 1.046, 9.453]], "O": [[3.088, 7.202, 3.096], [8.602, 7.143, 9.958], [10.772, 5.239, 0.817], [5.914, 3.445, 2.224], [5.787, 2.702, 10.591], [1.213, 4.324, 9.326], [5.78, 7.145, 9.091], [5.088, 3.07, 5.075], [7.735, 2.696, 5.959], [0.134, 6.879, 3.42], [2.633, 6.517, 8.777], [7.691, 1.188, 10.205], [8.098, 5.778, 1.298], [5.499, 5.961, 4.05], [6.312, 9.821, 9.942], [2.689, 4.938, 4.009], [6.173, 0.717, 1.699], [7.97, 7.939, 7.204], [4.843, 9.141, 3.406], [10.364, 0.66, 9.891], [6.175, 10.139, 5.867], [4.006, 0.539, 5.294], [8.746, 10.512, 3.764], [7.213, 5.104, 6.991], [6.61, 8.26, 1.482], [1.388, 0.227, 5.894], [0.945, 9.565, 3.189], [3.912, 9.736, 7.475], [4.625, 1.606, 7.813], [2.214, 2.778, 6.839], [0.283, 4.298, 3.232], [3.015, 0.118, 2.309], [5.301, 5.95, 1.02], [2.143, 1.6, 9.286], [0.89, 2.203, 0.757], [1.615, 10.03, 0.311], [9.77, 9.261, 1.153], [2.73, 7.884, 5.76], [6.742, 1.446, 4.19], [10.679, 1.444, 3.438], [1.76, 5.338, 6.268], [9.637, 5.233, 8.595], [2.367, 2.286, 3.934], [4.34, 5.16, 6.901], [1.461, 7.376, 1.102], [4.255, 0.237, 10.542], [9.569, 9.602, 8.492], [9.725, 6.113, 6.241], [1.454, 10.103, 8.223], [3.57, 2.531, 1.281], [8.424, 7.525, 3.559], [6.936, 0.583, 7.82], [9.422, 0.521, 6.468], [8.184, 4.971, 4.407], [4.09, 8.499, 0.942], [9.161, 3.114, 0.388], [7.036, 4.934, 9.941], [0.242, 7.644, 9.682], [0.498, 7.932, 7.256], [9.565, 2.668, 8.283], [8.475, 2.722, 2.853], [5.317, 7.629, 6.06], [4.236, 4.342, 9.361], [2.688, 5.103, 0.831], [10.36, 3.196, 5.563], [10.373, 8.812, 5.193]], "Sc": [[0.505, 7.027, 5.472], [9.25, 5.839, 2.943], [1.54, 0.487, 3.898], [0.32, 2.491, 9.658], [2.431, 8.314, 7.858]], "Y": [[7.417, 6.843, 5.41], [6.253, 9.029, 7.849], [4.44, 1.723, 3.201]]}}, "run_times": ["melt and quench on the learned potential PET-MAD-S 1.6 (with VASP's single points, to correct its pressure), 6 runs (99 to 101 atoms): 6,806 to 11,150 s each on 4 vCPUs (AMD EPYC).", "r²SCAN+rVV10 relaxation in VASP, 6 runs (99 to 101 atoms): 392 to 2,817 s each on 16 vCPUs (AMD EPYC, Intel Xeon).", "r²SCAN response to a field in VASP, 4 runs (99 to 101 atoms): 1,156 to 2,611 s each on 16 vCPUs (AMD EPYC, Intel Xeon).", "r²SCAN+rVV10 force constants in VASP, 4 runs (99 to 101 atoms): 679 to 839 s each on 16 vCPUs (AMD EPYC, Intel Xeon).", "r²SCAN+rVV10 elastic constants in VASP, 6 runs (99 to 101 atoms): 1,111 to 3,958 s each on 16 vCPUs (AMD EPYC, Intel Xeon).", "HSE06 levels in VASP, 4 runs (99 to 101 atoms): 263 to 504 s each on 16 vCPUs (AMD EPYC).", "r²SCAN optical spectrum in VASP, 4 runs (99 to 101 atoms): 639 to 1,094 s each on 16 vCPUs (AMD EPYC)."]}